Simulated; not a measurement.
{"formula": "Sr5Ge3", "space_group": "I4/mcm", "property": "Raman spectrum", "method": {"name": "harmonic modes at Γ, from force constants by perturbation theory in r²SCAN", "program": "The DFT code, with our own scripts for the modes and their symmetries", "known_error": "In our tests on 8 metals, half of 23 measured Raman lines were met within 2.1%, but three were 13 to 15% off."}, "notes": ["Only a few kinds of bond are examined in naming a mode's motion, so it may also stretch others.", "The lines' areas aren't calculated.", "The k-points can move a metal's low modes far: in our tests a denser mesh raised one by half in one metal, and made a large imaginary one real in another.", "Wavevectors q are in the reciprocal axes of the conventional cell."], "caution": "Some of these results are doubtful; see the notes after them.", "values": {"lines_allowed_by_symmetry": 13, "strongest_line_cm-1": null, "strongest_line_percent_of_area": null, "strongest_line_efficiency_1e-9_per_cm_per_sr": null, "total_efficiency_1e-9_per_cm_per_sr": null, "lines": [{"frequency_cm-1": 77, "symmetry": "B1g", "kinetic_energy_and_motion": "Sr 98%"}, {"frequency_cm-1": 80, "symmetry": "Eg", "kinetic_energy_and_motion": "Sr 90%"}, {"frequency_cm-1": 88, "symmetry": "Eg", "kinetic_energy_and_motion": "Ge 64%, Sr 36%"}, {"frequency_cm-1": 94, "symmetry": "A1g", "kinetic_energy_and_motion": "Sr 98%"}, {"frequency_cm-1": 97, "symmetry": "Eg", "kinetic_energy_and_motion": "Sr 63%, Ge 37%"}, {"frequency_cm-1": 101, "symmetry": "B2g", "kinetic_energy_and_motion": "Sr 96%"}, {"frequency_cm-1": 113, "symmetry": "Eg", "kinetic_energy_and_motion": "Ge 52%, Sr 48%"}, {"frequency_cm-1": 123, "symmetry": "Eg", "kinetic_energy_and_motion": "Sr 62%, Ge 38%"}, {"frequency_cm-1": 125, "symmetry": "A1g", "kinetic_energy_and_motion": "Sr 98%"}, {"frequency_cm-1": 127, "symmetry": "B2g", "kinetic_energy_and_motion": "Sr 99%"}, {"frequency_cm-1": 129, "symmetry": "B1g", "kinetic_energy_and_motion": "Ge 98%; turns Ge₂ groups"}, {"frequency_cm-1": 199, "symmetry": "B2g", "kinetic_energy_and_motion": "Ge 95%; stretches Ge–Ge"}, {"frequency_cm-1": 200, "symmetry": "A1g", "kinetic_energy_and_motion": "Ge 96%; stretches Ge–Ge"}], "optical_modes_by_where_symmetry_allows_them": {"Raman": "3A1g + 2B1g + 3B2g + 5Eg", "infrared": "4A2u + 7Eu", "neither Raman nor infrared": "2A1u + 3A2g + 3B1u + B2u"}}, "structure": {"cell": {"a": 8.159, "c": 15.805}, "sites": [["Sr", "4c", 0, 0, 0], ["Sr", "16l", 0.1797, 0.6797, 0.1393], ["Ge", "4a", 0, 0, 0.25], ["Ge", "8h", 0.387, 0.887, 0]], "relaxed_in": "r²SCAN", "starting_structure": "a measured one from the Crystallography Open Database"}, "ground_state": {"method": "r²SCAN", "program": "dft", "energy_above_hull_meV_per_atom": 7, "magnetic_order": "none"}, "notes_on_the_results": {"notes": ["In r²SCAN the crystal has no gap, so any laser would be in resonance.", "Its harmonic spectrum, by frozen waves, has a mode of 8i cm⁻¹ at the zone-boundary point q = (0, 0, 1), so the crystal may distort at 0 K, and all of this is for the undistorted structure."]}, "run_times": {"this_property": ["r²SCAN DFPT Γ-point phonons with their ground state (16 atoms, 200 k-points): 25 min on 16 vCPUs (AMD EPYC)."]}}